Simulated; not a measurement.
{"formula": "Cr2CoIr", "space_group": "P4/mmm", "property": "orbital make-up of the electronic states", "method": {"name": "r²SCAN, with Löwdin's projections of the states", "program": "our DFT code", "known_error": "In our tests on 61 crystals, our DFT code and VASP agreed within 0.05 eV on a centre and 1 point on a share nine times in ten, but another choice of orbitals often changes a share by 10 to 60% of itself, and typically moves a centre by 0.1 eV, or by 0.3 for an early metal's d and 0.7 for a metal's p."}, "notes": ["Our DFT code projects the states on free atoms' orbitals, made orthogonal by Löwdin's method, and our own script averages over energy, so counts and shares are approximate.", "A shell's centre is the mean energy of the middle 80% of its filled states, over all its element's atoms, and its marks are the means around their 10% and 90% points. Its count includes its share of the bonds, so a formally empty shell has one too.", "Energies are from the Fermi level, and states are counted down to −12 eV, or −17 for Cr 3d. A shell may have gaps between its marks, so its centre is a mean and needn't be a level. Weight in a distant band can pull a mark far out, and the centre too.", "Densities of states are of both spins, and are converged to about 5%, except beside narrow peaks and in dips. Those at the Fermi level are averaged over about 0.1 eV, so beside a steep edge they take in its tail.", "The rest of the states lies in shells that aren't named, such as most elements' outer s, or in no orbital, as between the atoms. Most metals' empty p shells aren't projected on, so their neighbours' counts and shares take in part of that weight.", "These states are calculated without spin–orbit coupling, which would split Ir 5d.", "The remaining notes are on the crystal's structure and ground state.", "r²SCAN puts the magnetic metals Cr, Fe and Co too low in energy beside many of their compounds, so one that has been made can seem unstable, most of all where that element is among its competing phases.", "r²SCAN can give a metal moments that are too large, or that the real one lacks, and can choose the wrong order.", "r²SCAN's large moments on Cr made several metals' volumes over 5% too large in our tests."], "caution": "The crystal's structure or ground state is in some doubt; see the notes after the results.", "structure": {"cell": {"a": 3.656, "c": 3.801}, "sites": [["Cr", "2e", 0, 0.5, 0.5], ["Co", "1a", 0, 0, 0], ["Ir", "1c", 0.5, 0.5, 0]], "relaxed_in": "r²SCAN", "starting_structure": "a calculated one from the Alexandria database"}, "values": {"filled_shells": {"Cr 3d": {"electrons_per_atom": 5.0, "centre_eV": -2.03, "lower_mark_eV": -4.6, "upper_mark_eV": -0.4}, "Co 3d": {"electrons_per_atom": 7.7, "centre_eV": -2.24, "lower_mark_eV": -4.3, "upper_mark_eV": -0.6}, "Ir 5d": {"electrons_per_atom": 8.0, "centre_eV": -3.38, "lower_mark_eV": -5.1, "upper_mark_eV": -0.9}}, "states_at_the_fermi_level_per_eV_per_atom": 0.98, "mean_states_per_eV_per_atom_in_ranges_from_the_fermi_level": {"−1.5 to 0 eV": 1.49, "−0.3 to 0 eV": 1.18, "0 to 0.3 eV": 0.83, "0 to 1.5 eV": 0.63}, "shares_at_the_fermi_level_percent": {"Cr 3d": 42, "Co 3d": 25, "Ir 5d": 17, "the rest": 17}, "states_at_the_fermi_level_per_eV_per_atom_of_its_element": {"Cr 3d": 0.82, "Co 3d": 0.97, "Ir 5d": 0.68}}, "ground_state": {"method": "r²SCAN", "program": "our DFT code", "energy_above_hull_meV_per_atom": 105, "magnetic_order": "ferrimagnetic"}, "notes_on_the_results": {"notes": ["Within 1.5 eV of the Fermi level the density of states, per eV and atom and averaged over about 0.1 eV, is highest (1.81) at −1.35 eV. It stays above half of that from −2.78 to +0.08 eV, which reaches beyond those 1.5 eV. Within 1.5 eV of the Fermi level it is lowest (0.37) at +1.05 eV.", "The remaining notes are on the crystal's structure and ground state.", "In its magnetic order, a distortion strains the crystal by up to 1.4%, which is averaged out in the structure that is given."]}, "run_times": {"this_property": ["Our DFT code, r²SCAN single point with density of states (4 atoms, 900 k-points, 5,508-point k-mesh for the density of states, spin-polarised): 35 s on 16 vCPUs (AMD EPYC)."]}}